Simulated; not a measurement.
{"formula": "Au2SiBi", "space_group": "R-3m", "property": "relaxed structure and formation energy", "method": {"name": "r²SCAN", "program": "dft", "known_error": "On compounds other than oxides and halides in our tests, it missed measured formation enthalpies by 0.06 eV per atom and volumes by 1.6% on average. Its competing phases and elements may have used any of our builds. Put on one zero, their energies agreed within 0.13 meV per atom in nine of ten, but about one magnetic run in fifty ended in another state."}, "notes": ["A learned potential took the relaxation's first steps, and DFT finished it. No distortion of lower symmetry was looked for, except any that an order of spins or orbitals brings, so the crystal may be unstable against one.", "The values with spin–orbit coupling rest on a further run, with no atom moved. All the others leave it out.", "The hull is built from a list of measured and predicted phases of these elements, in the same method. Most of those were relaxed by a learned potential and then loosely by DFT, which in a few left the potential's cell as it was.", "In our tests the cohesive energies of 22 transition metals missed by 0.4 eV per atom on average, and a compound carries its elements' errors in proportion.", "The states at the Fermi level are averaged over about 0.1 eV.", "The formation energy is relative to fcc Au, diamond Si and rhombohedral Bi.", "Our list of phases has no other structure of this formula, so none was compared."], "structure": {"cell": {"a": 4.011, "c": 18.177}, "sites": [["Au", "6c", 0, 0, 0.2718], ["Si", "3a", 0, 0, 0], ["Bi", "3b", 0, 0, 0.5]], "relaxed_in": "r²SCAN", "before_relaxation": {"source": "a calculated one from the Alexandria database", "space_group": "R-3m", "cell": {"a": 4.066, "c": 18.132}, "sites": [["Au", "6c", 0, 0, 0.2723], ["Si", "3a", 0, 0, 0], ["Bi", "3b", 0, 0, 0.5]]}}, "values": {"formation_energy_eV_per_atom": 0.082, "energy_above_hull_meV_per_atom": 94, "cohesive_energy_eV_per_atom": 3.37, "band_gap_eV": 0.0, "states_at_fermi_level_per_eV_per_atom": 0.39, "unenhanced_sommerfeld_coefficient_mJ_per_K2_per_mol_of_atoms": 0.92, "density_g_per_cm3": 12.41, "volume_Å3_per_atom": 21.1, "magnetic_order": "none", "formation_energy_with_spin_orbit_eV_per_atom": 0.087, "band_gap_with_spin_orbit_eV": 0.0, "states_at_fermi_level_with_spin_orbit_per_eV_per_atom": 0.4, "dimensions_of_bonding": 3, "is_polar": false, "nearest_neighbours_Å": {"Au–Si": 2.57, "Au–Bi": 3.0}, "neighbours": {"Au": "3 Si at 2.57 Å and 3 Bi at 3.00 Å", "Si": "6 Au at 2.57 Å [octahedron, angles 78 to 102°]", "Bi": "6 Au at 3.00 Å [octahedron, angles 84 to 96°]"}, "shortest_distances_of_other_pairs_Å": {"Au–Au": 3.22, "Si–Bi": 3.81}, "lowest_mixture_of_other_formulas": [{"formula": "AuBi", "space_group": "P6_3/mmc", "share_of_atoms": 0.5, "formation_energy_eV_per_atom": -0.012, "structure_is_from": "Alexandria"}, {"formula": "Au4Si", "space_group": "I-42m", "share_of_atoms": 0.312, "formation_energy_eV_per_atom": -0.019, "structure_is_from": "OQMD"}, {"formula": "Si", "share_of_atoms": 0.188}], "energy_above_that_mixture_meV_per_atom": 94}, "notes_on_the_results": {"notes": ["No lower state came from starting with parallel or opposed spins."]}, "run_times": {"relaxation_and_ground_state": ["The learned potential PET-MAD, first guess at the structure, which DFT may not use (4 atoms): 17 s on 4 vCPUs (AMD EPYC).", "r²SCAN single point, 8 runs: from 6 s (4 atoms, 392 k-points, light settings) to 25 s (8 atoms, 196 k-points, spin-polarised, light settings) on 4 vCPUs (Intel Xeon), summing to 1.7 min.", "r²SCAN relaxation (4 atoms, 500 k-points, 4 steps): 15 s on 4 vCPUs (Intel Xeon).", "r²SCAN relaxation (4 atoms, 2,704 k-points, 5 steps): 10 s on 16 vCPUs (AMD EPYC).", "r²SCAN single point with band energies (4 atoms, 500 k-points, bands at 264 k-points): 14 s on 4 vCPUs (Intel Xeon).", "r²SCAN single point with density of states (4 atoms, 1,568 k-points): 23 s on 4 vCPUs (Intel Xeon).", "r²SCAN+SOC single point with density of states (4 atoms, 1,568 k-points): 8 s on 16 vCPUs (AMD EPYC).", "Together these used 16 vCPU-minutes."]}}